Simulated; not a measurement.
{"material": "amorphous SiO₂/largely crystalline HfO₂ with an oxide layer of 50% Ho and 50% W", "family": "dipole layers between amorphous silica and largely crystalline hafnia", "design": {"dopant": "W", "codopant": "Ho", "share": 50}, "added_cations_1e14_per_cm2": {"Ho": 3.63, "W": 3.63}, "method": "Learned potentials made this structure. NEP89 quenched the two films, and PET-MAD relaxed them, and then, with every mass set to 25 u, melted the middle of the stack at 5000 K, held it at 3200 K for 4.5 ps, cooled it to 1400 K in 9 ps and then to 100 K, and relaxed it. r²SCAN in our DFT code at 500 eV (PAW, Γ point, dipole correction) then relaxed it for up to 12 steps, towards 0.12 eV/Å. Atoms tagged 0 stayed where the potentials put them, and those tagged 2 moved as one body. The undoped stacks' and crystalline oxides' values were calculated beforehand in our DFT code, with the same PAW files. A threshold shift is the vacuum step of a blank, which is the same stack with a layer of HfO₂, less this stack's. The learned potential is poor for open 4f shells, so it melted Y in place of Ho, and only the DFT relaxation tells the two apart. There Ho is trivalent, with its 4f electrons held in the core, so their levels are left out of the gap.", "check_against_measurements": "This method missed its check: for six elements, differences between mean shifts were 0.32 V off, where 0.25 was allowed and predicting no change gives 0.44. That supports a large change's direction, and not its size. The other quantities are unchecked. No measured shift was compared for Ho. No measured shift was compared for W.", "limits": "There is no silicon channel, gate metal or fixed charge, and the layer was put at the interface by hand. The potentials have no explicit long-range electrostatics. PET-MAD's energies favour large dipoles more than r²SCAN's do, so it probably exaggerates differences between layers. The slab's free faces can set its gap. The melt's height is fixed by an assumed volume for each oxide, which the added thickness mostly repeats.", "note": "This is one small glass. Its step scatters from glass to glass by 0.6 to 1.2 V, depending on the layer, so only the mean of many is a prediction. A state's shares are as our DFT code divides it among the atoms, and another division would give other shares.", "caution": "Some of these results are doubtful; see the notes after them.", "zero_of_the_shifts": "The blank only adds HfO₂ to HfO₂, which should shift nothing, yet its vacuum step lies 0.26 ± 0.05 V from that of the stack with no layer, for an unknown cause. So the zero of these shifts is unsure by about that much, and those from the blank were mostly more negative than the measured ones. This layer's mean shift is negative from the blank and positive from the stack with no layer, so the calculation doesn't show which way it moves a threshold.", "threshold_shift_of_all_cells_V": {"mean": -0.226, "standard_error": 0.082, "cells": 126, "mean_from_the_stack_with_no_layer": 0.037}, "r2SCAN": {"vacuum_step_hafnia_less_silica_eV": -0.453, "slab_gap_eV": 2.676, "highest_filled_state_shares": {"O": 0.94, "Si": 0.0, "Hf": 0.06, "Ho": 0.0, "W": 0.0}, "lowest_empty_state_shares": {"O": 0.41, "Si": 0.01, "Hf": 0.05, "Ho": 0.01, "W": 0.53}, "threshold_shift_V": -0.001, "largest_force_left_eV_per_angstrom": 0.264, "dopants": {"Ho": {"effective_coordination_number": 4.78, "oxygen_bond_angstrom": 2.215, "share_of_its_oxygens_on_Si": 0.44, "share_of_its_oxygens_on_Hf": 0.44}, "W": {"effective_coordination_number": 4.36, "oxygen_bond_angstrom": 1.819, "share_of_its_oxygens_on_Si": 0.18, "share_of_its_oxygens_on_Hf": 0.59}}, "Si_O_Si_bridges": 43, "oxygens_on_one_Si": 10, "O_O_bonds": 0}, "structure_from_the_learned_potentials": {"cell_angstrom": [10.5, 10.5, 30.0], "elements": "O O Si Si Si O O O Si O O Si O O Si O Si O Si Si O O O O O Si O Si O O O O Si O Si Si O O Si O O O O Si O O O O O O Si O O Si O O O O O O Si O Si O Si Si O O O Si Si O O O O O O O Hf O O Hf O Hf O Hf Hf O Hf O Hf Hf O O Hf O O O Hf O O O O O O Hf O O Hf O O Hf O O Hf O Hf O Hf O Hf Hf Hf O Hf O Hf O O O Hf O O O O O O O O O Hf O O Hf O Ho O O O O O O O Ho O O W O O O O Ho W W O W Ho O O O", "tags": "11100011100110011011101000011110000000100010011110101111001111101011100022111121112122111221121122212221122111211111211112212211121212112211111211111111111111111111111111", "positions_angstrom": [[5.472, 0.054, 10.903], [9.547, 0.833, 10.457], [1.088, 6.616, 10.825], [5.177, 0.056, 6.772], [10.236, 8.836, 7.158], [8.065, 0.122, 8.471], [2.252, 3.123, 12.548], [2.072, 0.068, 10.298], [2.659, 3.853, 11.066], [1.141, 4.42, 7.552], [4.697, 5.555, 5.591], [0.634, 3.244, 13.042], [6.858, 4.096, 11.827], [2.021, 5.082, 5.187], [1.091, 3.98, 5.985], [1.881, 5.296, 11.382], [4.944, 9.555, 12.005], [6.965, 6.523, 6.735], [9.111, 10.079, 9.596], [4.849, 4.696, 9.517], [1.123, 6.418, 9.225], [5.476, 10.496, 8.335], [8.23, 6.756, 9.173], [4.266, 1.364, 6.373], [8.49, 2.088, 6.742], [3.159, 6.142, 5.717], [2.283, 10.496, 5.402], [5.516, 1.018, 9.59], [0.548, 1.732, 13.733], [1.866, 2.773, 10.083], [5.519, 5.948, 10.26], [9.384, 10.019, 6.362], [2.674, 8.983, 5.915], [4.204, 9.258, 6.493], [2.622, 1.268, 6.385], [8.585, 3.684, 6.399], [8.774, 4.814, 7.579], [2.877, 6.382, 7.304], [2.494, 1.397, 9.466], [6.706, 0.15, 6.166], [2.934, 7.616, 5.033], [1.292, 8.655, 6.747], [0.619, 9.92, 12.395], [8.154, 0.487, 6.893], [1.854, 2.555, 5.807], [8.475, 8.955, 10.596], [3.235, 4.769, 9.186], [7.309, 4.734, 14.625], [4.314, 3.849, 10.944], [9.471, 7.399, 6.965], [5.566, 9.79, 14.921], [7.084, 4.106, 5.808], [7.485, 6.87, 11.711], [0.319, 0.103, 13.841], [6.636, 2.128, 9.763], [5.065, 8.018, 11.62], [10.009, 3.853, 5.552], [5.543, 4.683, 7.955], [3.334, 9.854, 12.41], [10.033, 6.813, 11.211], [8.589, 7.344, 10.638], [5.514, 5.972, 13.162], [1.934, 9.554, 11.527], [2.164, 1.002, 7.945], [5.89, 6.609, 11.712], [2.068, 5.464, 8.368], [7.524, 2.163, 13.373], [4.059, 1.719, 9.521], [9.354, 2.333, 18.569], [8.352, 6.4, 7.597], [6.032, 5.204, 6.482], [10.206, 9.215, 8.739], [9.389, 3.3, 23.322], [1.883, 10.16, 22.703], [7.944, 4.486, 18.83], [5.874, 3.259, 19.975], [0.012, 3.448, 16.365], [7.871, 7.722, 14.999], [3.325, 8.56, 23.152], [3.598, 8.042, 21.181], [8.916, 8.583, 21.266], [8.422, 6.316, 18.25], [9.967, 8.644, 24.967], [5.857, 3.676, 22.116], [1.914, 1.565, 24.628], [3.094, 1.524, 22.965], [3.552, 2.304, 19.803], [5.002, 5.625, 22.11], [2.845, 5.335, 19.2], [4.143, 3.342, 23.118], [8.7, 1.381, 23.117], [0.46, 9.168, 18.192], [9.535, 1.754, 21.282], [6.824, 4.716, 23.863], [5.913, 0.065, 22.043], [7.317, 0.692, 20.353], [9.78, 6.994, 23.081], [7.226, 7.707, 24.893], [5.951, 6.58, 23.942], [10.213, 8.7, 16.292], [9.894, 10.135, 22.827], [1.518, 3.516, 22.829], [1.994, 8.612, 24.782], [6.784, 1.955, 22.64], [1.968, 5.166, 17.067], [0.64, 6.886, 24.542], [1.737, 6.776, 22.843], [7.232, 7.236, 19.578], [7.964, 9.312, 19.686], [1.561, 6.592, 19.828], [1.906, 4.991, 24.851], [6.061, 6.377, 15.148], [9.749, 5.979, 16.579], [3.705, 0.724, 18.742], [0.488, 0.279, 21.085], [5.839, 9.242, 20.319], [8.733, 5.204, 23.083], [2.36, 8.61, 17.566], [8.042, 2.645, 20.136], [3.131, 4.264, 20.765], [0.065, 7.103, 21.027], [3.037, 5.137, 23.143], [0.525, 3.348, 24.523], [9.757, 5.442, 21.162], [8.396, 8.503, 23.488], [9.909, 1.383, 24.81], [4.096, 3.707, 16.134], [7.748, 4.08, 21.497], [2.581, 2.536, 15.778], [7.393, 10.297, 23.486], [5.646, 7.23, 20.945], [9.93, 5.174, 24.863], [8.024, 9.01, 17.556], [5.41, 8.352, 22.705], [7.33, 6.857, 22.405], [4.594, 1.487, 21.365], [3.955, 6.727, 24.203], [4.321, 10.484, 23.39], [1.597, 2.932, 18.788], [9.839, 7.631, 18.993], [5.939, 4.569, 18.347], [2.052, 1.534, 21.065], [3.943, 3.788, 18.209], [0.701, 10.233, 24.416], [4.203, 0.017, 15.341], [8.316, 2.4, 11.162], [5.147, 8.227, 15.258], [4.341, 5.621, 15.714], [1.466, 9.377, 19.993], [1.904, 7.974, 11.213], [10.03, 3.483, 11.962], [1.608, 10.165, 14.706], [4.85, 3.031, 14.136], [2.812, 8.552, 15.515], [6.789, 6.145, 17.086], [6.96, 10.267, 15.579], [8.519, 9.146, 15.772], [4.692, 6.198, 19.243], [9.356, 10.245, 14.427], [5.951, 3.428, 16.769], [1.412, 6.846, 15.031], [3.572, 9.216, 19.328], [0.731, 5.383, 15.79], [0.378, 2.309, 17.661], [5.781, 9.935, 13.325], [6.524, 3.604, 13.485], [3.033, 1.42, 14.11], [9.76, 10.329, 19.392], [0.654, 4.432, 14.179], [0.609, 0.591, 17.215]]}, "structure_after_r2SCAN": {"cell_angstrom": [10.5, 10.5, 30.0], "elements": "O O Si Si Si O O O Si O O Si O O Si O Si O Si Si O O O O O Si O Si O O O O Si O Si Si O O Si O O O O Si O O O O O O Si O O Si O O O O O O Si O Si O Si Si O O O Si Si O O O O O O O Hf O O Hf O Hf O Hf Hf O Hf O Hf Hf O O Hf O O O Hf O O O O O O Hf O O Hf O O Hf O O Hf O Hf O Hf O Hf Hf Hf O Hf O Hf O O O Hf O O O O O O O O O Hf O O Hf O Ho O O O O O O O Ho O O W O O O O Ho W W O W Ho O O O", "tags": "11100011100110011011101000011110000000100010011110101111001111101011100022111121112122111221121122212221122111211111211112212211121212112211111211111111111111111111111111", "positions_angstrom": [[5.505, -0.718, 10.695], [9.634, 0.784, 10.444], [1.081, 6.511, 10.862], [5.177, 0.056, 6.772], [10.236, 8.836, 7.158], [8.065, 0.122, 8.471], [2.457, 2.975, 12.542], [1.886, -0.109, 10.281], [2.712, 3.721, 11.056], [1.141, 4.42, 7.552], [4.697, 5.555, 5.591], [0.915, 3.047, 13.202], [7.072, 3.989, 11.845], [2.021, 5.082, 5.187], [1.091, 3.98, 5.985], [1.865, 5.148, 11.364], [4.944, 9.291, 12.084], [6.965, 6.523, 6.735], [9.116, 10.063, 9.594], [4.844, 4.728, 9.515], [1.142, 6.405, 9.253], [5.476, 10.496, 8.335], [8.207, 6.736, 9.178], [4.266, 1.364, 6.373], [8.49, 2.088, 6.742], [3.159, 6.142, 5.717], [2.283, 10.496, 5.402], [5.501, 0.648, 9.798], [1.05, 1.599, 14.03], [1.921, 2.67, 10.057], [5.515, 5.92, 10.367], [9.384, 10.019, 6.362], [2.674, 8.983, 5.915], [4.204, 9.258, 6.493], [2.622, 1.268, 6.385], [8.585, 3.684, 6.399], [8.774, 4.814, 7.579], [2.877, 6.382, 7.304], [2.463, 1.217, 9.529], [6.706, 0.15, 6.166], [2.934, 7.616, 5.033], [1.292, 8.655, 6.747], [0.738, 9.866, 12.579], [8.154, 0.487, 6.893], [1.854, 2.555, 5.807], [8.522, 8.92, 10.604], [3.246, 4.778, 9.167], [7.65, 4.614, 14.645], [4.369, 3.758, 10.841], [9.471, 7.399, 6.965], [5.903, 9.68, 14.865], [7.084, 4.106, 5.808], [7.476, 6.879, 11.75], [0.701, -0.024, 14.074], [6.624, 1.66, 10.257], [4.934, 7.688, 12.171], [10.009, 3.853, 5.552], [5.543, 4.683, 7.955], [3.382, 9.788, 12.365], [10.008, 6.694, 11.208], [8.584, 7.307, 10.65], [5.766, 5.617, 13.3], [1.944, 9.456, 11.582], [2.164, 1.002, 7.945], [5.933, 6.424, 11.883], [2.068, 5.464, 8.368], [7.48, 2.073, 13.469], [4.017, 1.298, 9.919], [10.184, 2.199, 18.69], [8.352, 6.4, 7.597], [6.032, 5.204, 6.482], [10.206, 9.215, 8.739], [9.966, 3.092, 23.387], [2.46, 9.952, 22.768], [8.451, 4.168, 18.873], [6.369, 3.093, 20.041], [0.485, 3.334, 16.449], [8.301, 7.608, 15.179], [3.903, 8.352, 23.216], [4.152, 7.844, 21.233], [9.458, 8.404, 21.364], [9.032, 6.032, 18.517], [10.544, 8.436, 25.031], [6.446, 3.421, 22.192], [2.491, 1.357, 24.693], [3.672, 1.316, 23.03], [4.193, 2.148, 19.894], [5.614, 5.417, 22.184], [3.356, 5.17, 19.345], [4.72, 3.134, 23.183], [9.277, 1.173, 23.182], [1.026, 9.043, 18.268], [10.162, 1.584, 21.368], [7.401, 4.508, 23.927], [6.495, -0.11, 22.154], [7.921, 0.545, 20.499], [10.357, 6.786, 23.146], [7.803, 7.499, 24.958], [6.528, 6.372, 24.006], [10.537, 8.609, 16.487], [10.471, 9.927, 22.892], [2.095, 3.308, 22.893], [2.572, 8.404, 24.847], [7.33, 1.75, 22.884], [2.523, 4.947, 17.028], [1.217, 6.678, 24.606], [2.314, 6.568, 22.908], [7.769, 7.041, 19.67], [8.514, 9.144, 19.78], [2.006, 6.46, 19.77], [2.483, 4.783, 24.916], [6.604, 6.258, 15.371], [10.277, 5.855, 16.794], [4.314, 0.555, 18.879], [1.085, 0.122, 21.156], [6.415, 9.077, 20.411], [9.31, 4.996, 23.148], [2.916, 8.449, 17.615], [8.718, 2.437, 20.151], [3.651, 4.191, 20.936], [0.592, 7.002, 21.075], [3.614, 4.928, 23.207], [1.103, 3.14, 24.587], [10.129, 5.417, 20.963], [8.973, 8.295, 23.553], [10.486, 1.175, 24.875], [4.411, 3.739, 16.267], [8.368, 3.772, 21.562], [2.944, 2.344, 16.145], [7.97, 10.089, 23.551], [6.194, 7.035, 21.023], [10.507, 4.966, 24.928], [8.293, 9.139, 17.67], [5.987, 8.144, 22.769], [7.919, 6.646, 22.485], [5.224, 1.361, 21.484], [4.532, 6.519, 24.268], [4.898, 10.276, 23.454], [2.254, 2.912, 18.91], [10.275, 7.594, 19.068], [6.441, 4.426, 18.421], [2.678, 1.346, 21.128], [4.466, 3.675, 18.344], [1.278, 10.025, 24.481], [4.558, -0.162, 15.45], [8.392, 2.178, 11.402], [5.598, 8.085, 15.142], [4.834, 5.684, 15.999], [2.057, 9.22, 20.058], [1.879, 7.861, 11.314], [10.162, 3.113, 12.28], [2.019, 9.94, 14.823], [4.951, 3.067, 14.273], [3.304, 8.319, 15.572], [7.41, 5.988, 17.244], [7.3, 10.146, 15.475], [8.866, 9.096, 15.945], [5.224, 6.034, 19.327], [9.743, 10.276, 14.711], [6.296, 3.414, 16.749], [1.831, 6.7, 15.123], [4.134, 9.021, 19.379], [1.165, 5.224, 15.875], [1.165, 2.22, 17.676], [5.833, 9.969, 13.259], [6.638, 3.627, 13.532], [3.369, 1.296, 14.371], [10.321, 10.173, 19.488], [1.035, 4.317, 14.242], [1.306, 0.449, 17.398]]}, "notes_on_the_results": {"known_limit": "Where our DFT code holds a lanthanide's 4f shell in the core, it uses pslibrary's PAW files with an added f projector. That projector was set by agreement with VASP, so a repeat in VASP isn't wholly independent. "}, "run_times": ["melt and quench of 2 cells with the learned potential PET-MAD, 64 runs (170 atoms): 2,266 to 6,085 s each on 4 vCPUs (AMD EPYC, Intel Xeon).", "r²SCAN relaxation in our DFT code, 127 runs (170 atoms): 151 to 2,371 s each on 16 vCPUs (AMD EPYC, Intel Xeon).", "HSE06 single point in our DFT code, 4 runs (170 atoms): 523 to 592 s each on 16 vCPUs (AMD EPYC)."]}